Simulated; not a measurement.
{"formula": "YSF", "space_group": "P4/nmm", "property": "band gap", "method": {"name": "HSE06, without phonons or spin–orbit coupling, but for the values that name the coupling", "program": "dft", "known_error": "In our tests on 150 semiconductors to which it gave 1 to 4 eV, HSE06 missed the measured gap by 0.3 eV on average, and was up to about 1 eV too narrow in ionic ones."}, "caution": "The crystal's structure or ground state is in some doubt; see the notes after the results.", "values": {"band_gap_eV": 2.28, "gap_type": "direct", "valence_top_at": "Γ", "conduction_bottom_at": "Γ", "least_direct_gap_eV": 2.28, "band_gap_with_spin_orbit_eV": 2.24}, "structure": {"origin_choice": 2, "cell": {"a": 3.777, "c": 6.82}, "sites": [["Y", "2c", 0.25, 0.25, 0.227], ["S", "2c", 0.25, 0.25, 0.6457], ["F", "2a", 0.75, 0.25, 0]], "relaxed_in": "r²SCAN", "starting_structure": "a calculated one from the Materials Project"}, "ground_state": {"method": "r²SCAN", "program": "dft", "energy_above_hull_meV_per_atom": 0, "band_gap_eV": 1.77, "magnetic_order": "none"}, "notes_on_the_results": {"notes": ["The gap with spin–orbit coupling is HSE06's, less the 0.04 eV that the coupling takes from the gap in r²SCAN on this structure.", "The remaining notes are on the crystal's structure and ground state.", "Only estimates put some other structures of this formula higher, so one may still be lower. They rest partly on a stored DFT result in the DFT code's r²SCAN, and partly on a structure that a learned potential relaxed, and DFT didn't."]}, "run_times": {"this_property": ["HSE06 single point (6 atoms, 108 k-points): 5 s on 16 vCPUs (AMD EPYC).", "r²SCAN+SOC single point with band energies (6 atoms, 100 k-points, with a search for the band edges): 8 s on 16 vCPUs (AMD EPYC).", "Together these used 3.5 vCPU-minutes.", "Of these, the runs added for a study of the band edges with spin–orbit coupling used 2.1 vCPU-minutes."]}}